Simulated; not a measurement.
{"formula": "Ta3Fe7NiPt", "space_group": "P3m1", "property": "orbital make-up of the electronic states", "method": {"name": "r²SCAN, with Löwdin's projections of the states", "program": "our DFT code", "known_error": "In our tests on 61 crystals, our DFT code and VASP agreed within 0.05 eV on a centre and 1 point on a share nine times in ten, but another choice of orbitals often changes a share by 10 to 60% of itself, and typically moves a centre by 0.1 eV, or by 0.3 for an early metal's d and 0.7 for a metal's p."}, "notes": ["Our DFT code projects the states on free atoms' orbitals, made orthogonal by Löwdin's method, and our own script averages over energy, so counts and shares are approximate.", "A shell's centre is the mean energy of the middle 80% of its filled states, over all its element's atoms, and its marks are the means around their 10% and 90% points. Its count includes its share of the bonds, so a formally empty shell has one too.", "Energies are from the Fermi level, and states are counted down to −12 eV, or −17 for Ta 5d. A shell may have gaps between its marks, so its centre is a mean and needn't be a level. Weight in a distant band can pull a mark far out, and the centre too.", "Densities of states are of both spins, and are converged to about 5%, except beside narrow peaks and in dips. Those at the Fermi level are averaged over about 0.1 eV, so beside a steep edge they take in its tail.", "The rest of the states lies in shells that aren't named, such as most elements' outer s, or in no orbital, as between the atoms. Most metals' empty p shells aren't projected on, so their neighbours' counts and shares take in part of that weight.", "These states are calculated without spin–orbit coupling, which would split Pt 5d and Ta 5d.", "The remaining notes are on the crystal's structure and ground state.", "r²SCAN puts the magnetic metals Cr, Fe and Co too low in energy beside many of their compounds, so one that has been made can seem unstable, most of all where that element is among its competing phases.", "r²SCAN can give a metal moments that are too large, or that the real one lacks, and can choose the wrong order."], "values": {"filled_shells": {"Ta 5d": {"electrons_per_atom": 4.1, "centre_eV": -2.67, "lower_mark_eV": -5.3, "upper_mark_eV": -0.5}, "Fe 3d": {"electrons_per_atom": 6.8, "centre_eV": -2.64, "lower_mark_eV": -4.8, "upper_mark_eV": -0.8}, "Ni 3d": {"electrons_per_atom": 8.8, "centre_eV": -2.47, "lower_mark_eV": -4.0, "upper_mark_eV": -0.7}, "Pt 5d": {"electrons_per_atom": 8.9, "centre_eV": -4.02, "lower_mark_eV": -5.6, "upper_mark_eV": -1.6}}, "states_at_the_fermi_level_per_eV_per_atom": 1.03, "mean_states_per_eV_per_atom_in_ranges_from_the_fermi_level": {"−1.5 to 0 eV": 1.02, "−0.3 to 0 eV": 0.96, "0 to 0.3 eV": 0.94, "0 to 1.5 eV": 0.79}, "shares_at_the_fermi_level_percent": {"Fe 3d": 47, "Ta 5d": 28, "Ni 3d": 9, "Pt 5d": 4, "the rest": 12}, "states_at_the_fermi_level_per_eV_per_atom_of_its_element": {"Ta 5d": 1.13, "Fe 3d": 0.82, "Ni 3d": 1.1, "Pt 5d": 0.54}}, "structure": {"cell": {"a": 4.796, "c": 7.886}, "sites": [["Ta", "1a", 0, 0, 0], ["Ta", "1a", 0, 0, 0.3818], ["Ta", "1b", "1/3", "2/3", 0.5134], ["Fe", "1c", "2/3", "1/3", 0.9451], ["Fe", "3d", 0.4975, 0.5025, 0.1939], ["Fe", "3d", 0.8358, 0.1642, 0.6939], ["Ni", "1c", "2/3", "1/3", 0.4431], ["Pt", "1b", "1/3", "2/3", 0.8826]], "relaxed_in": "r²SCAN", "starting_structure": "a calculated one, made by putting other elements into a structure from the Materials Project or the Crystallography Open Database and relaxing it with the learned potential PET-OMat"}, "ground_state": {"method": "r²SCAN", "program": "our DFT code", "energy_above_hull_meV_per_atom": 55, "magnetic_order": "antiferromagnetic"}, "notes_on_the_results": {"notes": ["Within 1.5 eV of the Fermi level the density of states, per eV and atom and averaged over about 0.1 eV, is highest (1.66) at the lower end of that range. Within 1.5 eV of the Fermi level it is lowest (0.59) at +0.90 eV."]}, "run_times": {"this_property": ["Our DFT code, r²SCAN single point with density of states (24 atoms, 243 k-points, 1,280-point k-mesh for the density of states, spin-polarised): 7.0 min on 16 vCPUs (AMD EPYC)."]}}